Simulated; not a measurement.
{"formula": "Ta2Mo2O11", "space_group": "R-3m", "property": "spin–orbit splittings at the band edges", "method": {"name": "r²SCAN with spin–orbit coupling", "program": "dft", "known_error": "In our tests on 11 semiconductors with no atom heavier than tellurium, r²SCAN's split-off energies were typically 5% under the measured ones (in Carrier and Wei, arXiv:cond-mat/0403409), while its gaps are usually too narrow, and its spin splittings have had only one test against measurement (Sakano et al., arXiv:1205.3005)."}, "notes": ["The bands, and so the gap, were made self-consistent with spin–orbit coupling, with no atom moved.", "The crystal has an inversion, which with time reversal keeps every level twofold, so no band's spins are split.", "Coordinates of k are in the reciprocal axes of the conventional cell.", "The remaining notes are on the crystal's structure and ground state.", "In a wide-gap oxide of Ti, V, Nb, Ta, Mo or W, the gap in r²SCAN+rVV10 is typically 0 to 15% below the measured edge of absorption, by our tests.", "With spin–orbit coupling a gap in r²SCAN+rVV10 is usually too narrow, so it needn't be nearer the real one than the gap without."], "structure": {"cell": {"a": 5.639, "c": 24.923}, "sites": [["Ta", "6c", 0, 0, 0.127], ["Mo", "6c", 0, 0, 0.3842], ["O", "6c", 0, 0, 0.3159], ["O", "9d", 0.5, 0, 0.5], ["O", "18h", 0.1615, 0.8385, 0.0751]], "relaxed_in": "r²SCAN+rVV10", "starting_structure": "a calculated one from the Materials Project"}, "values": {"r²SCAN_gap_without_the_coupling_eV": 3.11, "r²SCAN_gap_with_the_coupling_eV": 2.98, "valence_top_at": "zone-boundary point k = (0, 0, 1.5)", "conduction_bottom_at": "Γ", "valence_spin_splitting_meV": 0, "valence_spin_splitting_coefficient_α_eV_Å": 0, "conduction_spin_splitting_meV": 0, "conduction_spin_splitting_coefficient_α_eV_Å": 0}, "ground_state": {"method": "r²SCAN+rVV10", "program": "dft", "energy_above_hull_meV_per_atom": 16, "magnetic_order": "none"}, "notes_on_the_results": {"notes": ["Without the coupling, the valence edge at the zone-boundary point k = (0, 0, 1.5) has three levels within 42 meV. With it, the second pair of levels there lies 37 meV lower than the first, and the third 51 meV lower. The closest fit to one threefold level has a split-off energy of 18 meV. That doesn't count as a value, since unrelated levels can fit so small an energy by chance.", "Without the coupling, the conduction edge isn't a threefold level that lies clear of the other bands, so it gets no split-off energy."]}, "run_times": {"this_property": ["r²SCAN single point, 2 runs (15 atoms): 4 s (49 k-points) and 8 s (196 k-points) on 4 vCPUs (AMD EPYC).", "r²SCAN single point with band energies, 2 runs (15 atoms, 49 k-points): 4 s (bands at 7 k-points) and 7 s (bands at 35 k-points) on 4 vCPUs (AMD EPYC).", "r²SCAN+SOC single point with band energies (15 atoms, 49 k-points, with a search for the band edges): 2.0 min on 16 vCPUs (AMD EPYC).", "Together these used 33 vCPU-minutes."]}}